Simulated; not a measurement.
{"formula": "K2BeSnS4", "space_group": "I-4", "property": "spin–orbit splittings at the band edges", "method": {"name": "r²SCAN with spin–orbit coupling", "program": "dft", "known_error": "In our tests on 11 semiconductors with no atom heavier than tellurium, r²SCAN's split-off energies were typically 5% under the measured ones (in Carrier and Wei, arXiv:cond-mat/0403409), while its gaps are usually too narrow, and its spin splittings have had only one test against measurement (Sakano et al., arXiv:1205.3005)."}, "notes": ["The bands, and so the gap, were made self-consistent with spin–orbit coupling, with no atom moved.", "The remaining notes are on the crystal's structure and ground state.", "The gap in r²SCAN+rVV10 is typically 20 to 30% too narrow, by our tests."], "values": {"r²SCAN_gap_without_the_coupling_eV": 2.9, "r²SCAN_gap_with_the_coupling_eV": 2.9, "valence_top_at": "Γ", "conduction_bottom_at": "Γ", "valence_spin_splitting_meV": 0, "valence_spin_splitting_coefficient_α_eV_Å": "under 0.05", "conduction_spin_splitting_meV": 0, "conduction_spin_splitting_coefficient_α_eV_Å": "under 0.05"}, "structure": {"cell": {"a": 6.884, "c": 8.227}, "sites": [["K", "2a", 0, 0, 0], ["K", "2c", 0, 0.5, 0.25], ["Be", "2b", 0, 0, 0.5], ["Sn", "2d", 0, 0.5, 0.75], ["S", "8g", 0.1538, 0.2351, 0.6081]], "relaxed_in": "r²SCAN+rVV10", "starting_structure": "a calculated one from the Alexandria database"}, "ground_state": {"method": "r²SCAN+rVV10", "program": "dft", "energy_above_hull_meV_per_atom": 28, "magnetic_order": "none"}, "notes_on_the_results": {"notes": ["Without the coupling, neither edge is a threefold level that lies clear of the other bands, so no split-off energy is given.", "Spins at the valence edge: the band's two branches lie within 1 meV of each other. Near Γ they have no splitting that is linear in k, or one with a coefficient under 0.05 eV Å. The fit gives about 0.030, which is too small to be resolved here.", "Spins at the conduction edge: the band's two branches lie within 1 meV of each other. Near Γ they have no splitting that is linear in k, or one with a coefficient under 0.05 eV Å. The fit gives about 0.012, which is too small to be resolved here."]}, "run_times": {"this_property": ["r²SCAN single point, 2 runs (8 atoms): 7 s (4×4×4 k-mesh) and 18 s (192 k-points) on 4 vCPUs (Intel Xeon).", "r²SCAN single point with band energies, 2 runs (8 atoms, 4×4×4 k-mesh): 12 s (bands at 3 k-points) and 19 s (bands at 54 k-points) on 4 vCPUs (Intel Xeon).", "r²SCAN+SOC single point with band energies (8 atoms, 4×4×4 k-mesh, with a search for the band edges over many further k-points): 16 s on 16 vCPUs (Intel Xeon).", "Together these used 8.0 vCPU-minutes."]}}